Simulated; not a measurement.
{"formula": "C12H16FeN6O2S2", "space_group": "P-1", "property": "orbital make-up of the electronic states", "method": {"name": "r²SCAN+rVV10, with Löwdin's projections of the states", "program": "our DFT code", "known_error": "In our tests on 61 crystals, our DFT code and VASP agreed within 0.05 eV on a centre and 1 point on a share nine times in ten, but another choice of orbitals often changes a share by 10 to 60% of itself, and typically moves a centre by 0.1 eV, or by 0.3 for an early metal's d and 0.7 for a metal's p."}, "notes": ["Our DFT code projects the states on free atoms' orbitals, made orthogonal by Löwdin's method, and our own script averages over energy, so counts and shares are approximate.", "A shell's centre is the mean energy of the middle 80% of its filled states, over all its element's atoms, and its marks are the means around their 10% and 90% points. Its count includes its share of the bonds, so a formally empty shell has one too.", "What a shell has below the lowest energy that is counted, as in the 2s bands of N, O and F, is left out, so its count can be short.", "Energies are from the valence-band top, and states are counted down to −12 eV. A shell may have gaps between its marks, so its centre is a mean and needn't be a level. Weight in a distant band can pull a mark far out, and the centre too.", "The shares of the highest filled and the lowest empty state are means over any states that are degenerate with them. Those within 0.3 eV can differ, since a flatter band nearby can outweigh that state.", "The rest of the states lies in shells that aren't named, such as most elements' outer s, or in no orbital, as between the atoms. Most metals' empty p shells aren't projected on, so their neighbours' counts and shares take in part of that weight."], "caution": "The crystal's structure or ground state is in some doubt; see the notes after the results.", "values": {"filled_shells": {"Fe 3d": {"electrons_per_atom": 6.5, "centre_eV": -1.04, "lower_mark_eV": -5.9, "upper_mark_eV": 0.0}, "C 2p": {"electrons_per_atom": 2.5, "centre_eV": -5.95, "lower_mark_eV": -9.2, "upper_mark_eV": -2.7}, "O 2p": {"electrons_per_atom": 5.0, "centre_eV": -6.23, "lower_mark_eV": -9.7, "upper_mark_eV": -3.5}, "N 2p": {"electrons_per_atom": 3.4, "centre_eV": -5.29, "lower_mark_eV": -8.9, "upper_mark_eV": -2.1}, "H 1s": {"electrons_per_atom": 0.5, "centre_eV": -6.87, "lower_mark_eV": -9.6, "upper_mark_eV": -4.4}, "S 3p": {"electrons_per_atom": 4.3, "centre_eV": -2.82, "lower_mark_eV": -6.6, "upper_mark_eV": -0.9}}, "shares_within_0.3_eV_of_the_valence_band_top_percent": {"Fe 3d": 72, "S 3p": 14, "C 2p": 6, "N 2p": 4, "O 2p": 2, "the rest": 1}, "shares_within_0.3_eV_of_the_conduction_band_bottom_percent": {"N 2p": 52, "C 2p": 39, "Fe 3d": 2, "H 1s": 2, "the rest": 4}, "shares_of_the_highest_filled_state_percent": {"Fe 3d": 75, "S 3p": 13, "C 2p": 5, "O 2p": 4, "N 2p": 3, "the rest": 1}, "shares_of_the_lowest_empty_state_percent": {"N 2p": 54, "C 2p": 40, "H 1s": 2, "the rest": 4}}, "structure": {"cell": {"a": 6.74, "b": 7.611, "c": 9.047, "alpha": 108.07, "beta": 113.39, "gamma": 98.07}, "sites": [["Fe", "1a", 0, 0, 0], ["C", "2i", 0.0987, 0.294, 0.8804], ["C", "2i", 0.1258, 0.8177, 0.7097], ["C", "2i", 0.1893, 0.4789, 0.8988], ["C", "2i", 0.303, 0.3918, 0.1784], ["C", "2i", 0.4007, 0.5755, 0.1957], ["C", "2i", 0.4272, 0.2712, 0.6299], ["O", "2i", 0.2873, 0.9782, 0.1655], ["N", "2i", 0.0584, 0.8771, 0.8107], ["N", "2i", 0.1504, 0.2512, 0.0222], ["N", "2i", 0.3374, 0.6201, 0.0548], ["H", "2i", -0.0206, 0.1804, 0.7535], ["H", "2i", 0.1396, 0.5134, 0.7841], ["H", "2i", 0.2977, 0.1843, 0.6436], ["H", "2i", 0.3247, 0.8611, 0.1113], ["H", "2i", 0.3442, 0.358, 0.2927], ["H", "2i", 0.3452, 0.3348, 0.5382], ["H", "2i", 0.4307, 0.0844, 0.2343], ["H", "2i", 0.5059, 0.1722, 0.5736], ["S", "2i", 0.218, 0.7336, 0.5691]], "relaxed_in": "r²SCAN+rVV10", "starting_structure": "a measured one from the Crystallography Open Database"}, "ground_state": {"method": "r²SCAN+rVV10", "program": "our DFT code", "energy_above_hull_meV_per_atom": 209, "magnetic_order": "none", "kind_of_order_is_decided_in_this_method": false}, "notes_on_the_results": {"notes": ["The remaining notes are on the crystal's structure and ground state.", "Its volume ends 12% smaller and its cell's b ends 6% shorter than in the measured structure from which it began. The calculation leaves out thermal and zero-point expansion.", "An atom of Fe has a shortest bond of 1.90 Å, against 2.11 in the starting structure. So it may have ended in a lower spin state than the real crystal's, and then the structure, moments and gap aren't the real one's.", "With one of its ions in another spin state, the crystal lies about as low, and the real one may be in that state.", "In our tests on crystals of molecules, so narrow a gap in r²SCAN+rVV10 was typically 40 to 50% narrower than HSE06's."]}, "run_times": {"this_property": ["Our DFT code, r²SCAN+rVV10 single point with density of states (39 atoms, 4×4×4 k-mesh, 576-point k-mesh for the density of states): 97 s on 16 vCPUs (AMD EPYC)."]}}